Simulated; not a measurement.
{"formula": "Ag3O", "space_group": "P-31m", "property": "Bader charges", "method": {"name": "r²SCAN, with Bader's analysis of the density", "program": "our DFT code", "known_error": "In our tests on over 100 crystals, our DFT code's and VASP's mean charges of an element differed by 0.01 e in the median, and by about 0.3 e at most, in perchlorates, where our DFT code's match a calculation with all the electrons."}, "notes": ["A Bader charge is not an oxidation state: in a salt it's usually smaller, and in an alloy it also counts how the atoms share the space.", "Our own script averages the atoms' charges, and gives any maximum of the density on a bond between two like atoms of a non-metal or metalloid to those atoms.", "Electrons between the atoms, as in an electride, count as an atom's unless the density has a maximum there.", "The remaining notes are on the crystal's structure and ground state.", "r²SCAN puts Cu's and Ag's filled d levels too high, so such a compound's gap is typically 0.6 to 1.1 eV too narrow, and can close."], "values": {"mean_charges_e": {"Ag": 0.35, "O": -1.05}, "mean_basin_volumes_Å3": {"Ag": 16.8, "O": 10.6}}, "structure": {"cell": {"a": 5.321, "c": 4.973}, "sites": [["Ag", "6k", 0.3113, 0, 0.2795], ["O", "2c", "1/3", "2/3", 0]], "relaxed_in": "r²SCAN", "starting_structure": "a measured one from the Crystallography Open Database"}, "ground_state": {"method": "r²SCAN", "program": "our DFT code", "energy_above_hull_meV_per_atom": 0, "magnetic_order": "none"}, "run_times": {"this_property": ["Our DFT code, r²SCAN single point with Bader charges (8 atoms, 10×10×10 k-mesh): 17 s on 4 vCPUs (AMD EPYC)."]}}